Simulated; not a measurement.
{"formula": "Cs2K2TeO5", "space_group": "P4_2/mnm", "property": "infrared spectrum", "method": {"name": "r²SCAN, from the harmonic vibrations at Γ and the Born charges", "program": "dft", "known_error": "In our tests of r²SCAN on 200 measured infrared and Raman lines of 41 crystals, half of the frequencies were within 1.6% and nine in ten within 7%, soft ones worst, but no intensity was compared with a measurement."}, "notes": ["By symmetry, the optical modes are 9A1g + 8B1g + 10B2g + 13Eg, seen in Raman spectra alone; 8A2u + 17Eu, seen in infrared spectra alone; and 4A1u + 7A2g + 8B1u + 3B2u, seen in neither.", "Only a few kinds of bond are examined in naming a mode's motion, so it may also stretch others.", "The lines are at their harmonic, transverse frequencies. Stability away from Γ wasn't calculated. Intensities are areas, averaged over directions and for a mole of the formula as it's written. A relative one has the largest as 100, and is null where symmetry forbids the line. Brackets give the direction of the field that is absorbed. Only the main shares of the kinetic energy are given.", "The values leave out spin–orbit coupling.", "The remaining notes are on the crystal's structure and ground state.", "The gap in r²SCAN is typically 20 to 30% too narrow, by our tests."], "caution": "Some of these results are doubtful; see the notes after them.", "values": {"infrared_active_lines": 25, "strongest_line_cm-1": 661, "its_intensity_km_per_mol": 894, "total_intensity_km_per_mol": 3739, "highest_polar_longitudinal_frequency_cm-1": 712, "lines": [{"frequency_cm-1": 20, "symmetry": "B1g", "relative_intensity": null, "raman_active": true, "kinetic_energy": "Cs 78%"}, {"frequency_cm-1": 44, "symmetry": "A1u", "relative_intensity": null, "raman_active": false, "kinetic_energy": "Cs 99%"}, {"frequency_cm-1": 46, "symmetry": "A2g", "relative_intensity": null, "raman_active": false, "kinetic_energy": "Cs 93%"}, {"frequency_cm-1": 49, "symmetry": "Eu (⊥ c)", "relative_intensity": 2, "raman_active": false, "kinetic_energy": "Cs 72%"}, {"frequency_cm-1": 50, "symmetry": "Eg", "relative_intensity": null, "raman_active": true, "kinetic_energy": "Cs 84%"}, {"frequency_cm-1": 50, "symmetry": "A2u (∥ c)", "relative_intensity": 1, "raman_active": false, "kinetic_energy": "Cs 84%"}, {"frequency_cm-1": 52, "symmetry": "Eu (⊥ c)", "relative_intensity": 0, "raman_active": false, "kinetic_energy": "Cs 94%"}, {"frequency_cm-1": 53, "symmetry": "B1g", "relative_intensity": null, "raman_active": true, "kinetic_energy": "Cs 46%, Te 34%, O 18%"}, {"frequency_cm-1": 55, "symmetry": "A1g", "relative_intensity": null, "raman_active": true, "kinetic_energy": "Cs 72%"}, {"frequency_cm-1": 57, "symmetry": "Eg", "relative_intensity": null, "raman_active": true, "kinetic_energy": "Cs 88%"}, {"frequency_cm-1": 59, "symmetry": "B2g", "relative_intensity": null, "raman_active": true, "kinetic_energy": "Cs 98%"}, {"frequency_cm-1": 62, "symmetry": "Eg", "relative_intensity": null, "raman_active": true, "kinetic_energy": "Cs 66%, K 15%"}, {"frequency_cm-1": 63, "symmetry": "Eu (⊥ c)", "relative_intensity": 0, "raman_active": false, "kinetic_energy": "Cs 93%"}, {"frequency_cm-1": 74, "symmetry": "B1g", "relative_intensity": null, "raman_active": true, "kinetic_energy": "Cs 69%, Te 16%"}, {"frequency_cm-1": 75, "symmetry": "Eu (⊥ c)", "relative_intensity": 15, "raman_active": false, "kinetic_energy": "Cs 59%, Te 22%"}, {"frequency_cm-1": 77, "symmetry": "B2g", "relative_intensity": null, "raman_active": true, "kinetic_energy": "Cs 99%"}, {"frequency_cm-1": 80, "symmetry": "A1g", "relative_intensity": null, "raman_active": true, "kinetic_energy": "Te 43%, O 21%, K 19%", "motion": "shifts TeO₅ groups"}, {"frequency_cm-1": 81, "symmetry": "Eu (⊥ c)", "relative_intensity": 0, "raman_active": false, "kinetic_energy": "Te 45%, O 28%, Cs 18%", "motion": "shifts TeO₅ groups"}, {"frequency_cm-1": 83, "symmetry": "B1u", "relative_intensity": null, "raman_active": false, "kinetic_energy": "Cs 91%"}, {"frequency_cm-1": 84, "symmetry": "A2g", "relative_intensity": null, "raman_active": false, "kinetic_energy": "Te 52%, O 39%", "motion": "shifts TeO₅ groups"}, {"frequency_cm-1": 92, "symmetry": "Eg", "relative_intensity": null, "raman_active": true, "kinetic_energy": "Cs 38%, Te 24%, K 23%"}, {"frequency_cm-1": 95, "symmetry": "A2u (∥ c)", "relative_intensity": 6, "raman_active": false, "kinetic_energy": "Cs 61%, Te 16%"}, {"frequency_cm-1": 102, "symmetry": "Eg", "relative_intensity": null, "raman_active": true, "kinetic_energy": "K 42%, O 34%"}, {"frequency_cm-1": 102, "symmetry": "B1g", "relative_intensity": null, "raman_active": true, "kinetic_energy": "O 64%, K 25%", "motion": "turns TeO₅ groups"}, {"frequency_cm-1": 113, "symmetry": "A2g", "relative_intensity": null, "raman_active": false, "kinetic_energy": "O 52%, K 35%"}, {"frequency_cm-1": 116, "symmetry": "B1u", "relative_intensity": null, "raman_active": false, "kinetic_energy": "K 39%, Te 29%, O 25%"}, {"frequency_cm-1": 119, "symmetry": "B2g", "relative_intensity": null, "raman_active": true, "kinetic_energy": "Te 62%, O 28%", "motion": "shifts TeO₅ groups"}, {"frequency_cm-1": 125, "symmetry": "Eu (⊥ c)", "relative_intensity": 0, "raman_active": false, "kinetic_energy": "K 55%, O 37%"}, {"frequency_cm-1": 125, "symmetry": "B2u", "relative_intensity": null, "raman_active": false, "kinetic_energy": "K 51%, O 49%"}, {"frequency_cm-1": 133, "symmetry": "A1u", "relative_intensity": null, "raman_active": false, "kinetic_energy": "K 77%, O 23%"}, {"frequency_cm-1": 133, "symmetry": "B1u", "relative_intensity": null, "raman_active": false, "kinetic_energy": "O 33%, K 33%, Te 32%"}, {"frequency_cm-1": 139, "symmetry": "Eg", "relative_intensity": null, "raman_active": true, "kinetic_energy": "K 72%, O 26%"}, {"frequency_cm-1": 139, "symmetry": "Eu (⊥ c)", "relative_intensity": 3, "raman_active": false, "kinetic_energy": "O 68%, K 28%"}, {"frequency_cm-1": 142, "symmetry": "A1g", "relative_intensity": null, "raman_active": true, "kinetic_energy": "K 61%, O 28%"}, {"frequency_cm-1": 150, "symmetry": "A1u", "relative_intensity": null, "raman_active": false, "kinetic_energy": "O 76%, K 23%", "motion": "turns TeO₅ groups"}, {"frequency_cm-1": 152, "symmetry": "A2g", "relative_intensity": null, "raman_active": false, "kinetic_energy": "K 53%, O 42%"}, {"frequency_cm-1": 155, "symmetry": "B1g", "relative_intensity": null, "raman_active": true, "kinetic_energy": "K 64%, O 35%"}, {"frequency_cm-1": 157, "symmetry": "Eg", "relative_intensity": null, "raman_active": true, "kinetic_energy": "K 49%, O 45%"}, {"frequency_cm-1": 158, "symmetry": "A2u (∥ c)", "relative_intensity": 0, "raman_active": false, "kinetic_energy": "K 79%"}, {"frequency_cm-1": 160, "symmetry": "B2u", "relative_intensity": null, "raman_active": false, "kinetic_energy": "O 51%, K 49%"}, {"frequency_cm-1": 160, "symmetry": "Eu (⊥ c)", "relative_intensity": 5, "raman_active": false, "kinetic_energy": "K 54%, O 34%"}, {"frequency_cm-1": 160, "symmetry": "B2g", "relative_intensity": null, "raman_active": true, "kinetic_energy": "K 64%, O 28%"}, {"frequency_cm-1": 167, "symmetry": "B1u", "relative_intensity": null, "raman_active": false, "kinetic_energy": "K 90%"}, {"frequency_cm-1": 171, "symmetry": "Eg", "relative_intensity": null, "raman_active": true, "kinetic_energy": "K 63%, O 22%"}, {"frequency_cm-1": 173, "symmetry": "Eu (⊥ c)", "relative_intensity": 8, "raman_active": false, "kinetic_energy": "K 59%, O 32%"}, {"frequency_cm-1": 175, "symmetry": "A2u (∥ c)", "relative_intensity": 9, "raman_active": false, "kinetic_energy": "O 54%, K 38%"}, {"frequency_cm-1": 175, "symmetry": "Eu (⊥ c)", "relative_intensity": 9, "raman_active": false, "kinetic_energy": "K 59%, O 35%"}, {"frequency_cm-1": 180, "symmetry": "B2g", "relative_intensity": null, "raman_active": true, "kinetic_energy": "K 77%, O 21%"}, {"frequency_cm-1": 188, "symmetry": "A1g", "relative_intensity": null, "raman_active": true, "kinetic_energy": "K 69%, O 18%"}, {"frequency_cm-1": 191, "symmetry": "Eg", "relative_intensity": null, "raman_active": true, "kinetic_energy": "O 77%, K 22%", "motion": "turns TeO₅ groups"}, {"frequency_cm-1": 196, "symmetry": "B2g", "relative_intensity": null, "raman_active": true, "kinetic_energy": "O 52%, K 47%"}, {"frequency_cm-1": 200, "symmetry": "A2u (∥ c)", "relative_intensity": 9, "raman_active": false, "kinetic_energy": "K 48%, O 46%"}, {"frequency_cm-1": 206, "symmetry": "B1u", "relative_intensity": null, "raman_active": false, "kinetic_energy": "O 63%, K 36%", "motion": "turns TeO₅ groups"}, {"frequency_cm-1": 218, "symmetry": "A1g", "relative_intensity": null, "raman_active": true, "kinetic_energy": "O 60%, K 39%", "motion": "bends TeO₅ groups"}, {"frequency_cm-1": 232, "symmetry": "B1g", "relative_intensity": null, "raman_active": true, "kinetic_energy": "O 97%", "motion": "bends TeO₅ groups"}, {"frequency_cm-1": 235, "symmetry": "A2g", "relative_intensity": null, "raman_active": false, "kinetic_energy": "O 95%", "motion": "bends TeO₅ groups"}, {"frequency_cm-1": 252, "symmetry": "Eu (⊥ c)", "relative_intensity": 0, "raman_active": false, "kinetic_energy": "O 95%", "motion": "bends TeO₅ groups"}, {"frequency_cm-1": 351, "symmetry": "Eu (⊥ c)", "relative_intensity": 55, "raman_active": false, "kinetic_energy": "O 79%, Te 20%", "motion": "bends TeO₅ groups"}, {"frequency_cm-1": 361, "symmetry": "A1g", "relative_intensity": null, "raman_active": true, "kinetic_energy": "O 81%, Te 19%", "motion": "bends TeO₅ groups"}, {"frequency_cm-1": 363, "symmetry": "B1g", "relative_intensity": null, "raman_active": true, "kinetic_energy": "O 77%, Te 23%", "motion": "bends TeO₅ groups"}, {"frequency_cm-1": 369, "symmetry": "Eu (⊥ c)", "relative_intensity": 18, "raman_active": false, "kinetic_energy": "O 79%, Te 21%", "motion": "bends TeO₅ groups"}, {"frequency_cm-1": 371, "symmetry": "B1u", "relative_intensity": null, "raman_active": false, "kinetic_energy": "O 98%", "motion": "bends TeO₅ groups"}, {"frequency_cm-1": 376, "symmetry": "Eg", "relative_intensity": null, "raman_active": true, "kinetic_energy": "O 97%", "motion": "bends TeO₅ groups"}, {"frequency_cm-1": 378, "symmetry": "A2u (∥ c)", "relative_intensity": 41, "raman_active": false, "kinetic_energy": "O 83%, Te 17%", "motion": "bends TeO₅ groups"}, {"frequency_cm-1": 388, "symmetry": "A2g", "relative_intensity": null, "raman_active": false, "kinetic_energy": "O 83%, Te 16%", "motion": "bends TeO₅ groups"}, {"frequency_cm-1": 390, "symmetry": "B2g", "relative_intensity": null, "raman_active": true, "kinetic_energy": "O 87%", "motion": "bends TeO₅ groups"}, {"frequency_cm-1": 394, "symmetry": "Eg", "relative_intensity": null, "raman_active": true, "kinetic_energy": "O 78%, Te 22%", "motion": "bends TeO₅ groups"}, {"frequency_cm-1": 412, "symmetry": "A2u (∥ c)", "relative_intensity": 22, "raman_active": false, "kinetic_energy": "O 90%", "motion": "bends TeO₅ groups"}, {"frequency_cm-1": 424, "symmetry": "A1u", "relative_intensity": null, "raman_active": false, "kinetic_energy": "O 100%", "motion": "bends TeO₅ groups"}, {"frequency_cm-1": 430, "symmetry": "Eg", "relative_intensity": null, "raman_active": true, "kinetic_energy": "O 100%", "motion": "bends TeO₅ groups"}, {"frequency_cm-1": 433, "symmetry": "B2u", "relative_intensity": null, "raman_active": false, "kinetic_energy": "O 100%", "motion": "bends TeO₅ groups"}, {"frequency_cm-1": 435, "symmetry": "B1u", "relative_intensity": null, "raman_active": false, "kinetic_energy": "O 84%, Te 16%", "motion": "bends TeO₅ groups"}, {"frequency_cm-1": 566, "symmetry": "A1g", "relative_intensity": null, "raman_active": true, "kinetic_energy": "O 100%", "motion": "stretches Te–O antisymmetrically"}, {"frequency_cm-1": 572, "symmetry": "Eu (⊥ c)", "relative_intensity": 4, "raman_active": false, "kinetic_energy": "O 100%", "motion": "stretches Te–O antisymmetrically"}, {"frequency_cm-1": 597, "symmetry": "A2u (∥ c)", "relative_intensity": 82, "raman_active": false, "kinetic_energy": "O 88%", "motion": "stretches Te–O antisymmetrically"}, {"frequency_cm-1": 598, "symmetry": "Eg", "relative_intensity": null, "raman_active": true, "kinetic_energy": "O 87%", "motion": "stretches Te–O antisymmetrically"}, {"frequency_cm-1": 604, "symmetry": "B2g", "relative_intensity": null, "raman_active": true, "kinetic_energy": "O 99%", "motion": "stretches Te–O antisymmetrically"}, {"frequency_cm-1": 609, "symmetry": "B1u", "relative_intensity": null, "raman_active": false, "kinetic_energy": "O 85%, Te 15%", "motion": "stretches Te–O antisymmetrically"}, {"frequency_cm-1": 648, "symmetry": "B1g", "relative_intensity": null, "raman_active": true, "kinetic_energy": "O 84%, Te 16%", "motion": "stretches Te–O antisymmetrically"}, {"frequency_cm-1": 658, "symmetry": "A2g", "relative_intensity": null, "raman_active": false, "kinetic_energy": "O 84%, Te 16%", "motion": "stretches Te–O antisymmetrically"}, {"frequency_cm-1": 661, "symmetry": "Eu (⊥ c)", "relative_intensity": 100, "raman_active": false, "kinetic_energy": "O 88%", "motion": "stretches Te–O antisymmetrically"}, {"frequency_cm-1": 662, "symmetry": "A1g", "relative_intensity": null, "raman_active": true, "kinetic_energy": "O 92%", "motion": "stretches Te–O"}, {"frequency_cm-1": 663, "symmetry": "Eu (⊥ c)", "relative_intensity": 1, "raman_active": false, "kinetic_energy": "O 88%", "motion": "stretches Te–O antisymmetrically"}, {"frequency_cm-1": 668, "symmetry": "B2g", "relative_intensity": null, "raman_active": true, "kinetic_energy": "O 95%", "motion": "stretches Te–O"}, {"frequency_cm-1": 692, "symmetry": "Eu (⊥ c)", "relative_intensity": 24, "raman_active": false, "kinetic_energy": "O 94%", "motion": "stretches Te–O"}, {"frequency_cm-1": 698, "symmetry": "A1g", "relative_intensity": null, "raman_active": true, "kinetic_energy": "O 94%", "motion": "stretches Te–O"}, {"frequency_cm-1": 705, "symmetry": "B2g", "relative_intensity": null, "raman_active": true, "kinetic_energy": "O 91%", "motion": "stretches Te–O"}]}, "structure": {"cell": {"a": 9.178, "c": 9.624}, "sites": [["Cs", "4d", 0, 0.5, 0.25], ["Cs", "4f", 0.165, 0.165, 0], ["K", "8j", 0.3754, 0.3754, 0.2168], ["Te", "4g", 0.3098, 0.6902, 0], ["O", "4g", 0.1655, 0.8345, 0], ["O", "8i", 0.2314, 0.4992, 0], ["O", "8j", 0.1778, 0.1778, 0.3001]], "relaxed_in": "r²SCAN", "starting_structure": "a measured one from the Crystallography Open Database"}, "ground_state": {"method": "r²SCAN", "program": "dft", "energy_above_hull_meV_per_atom": 0, "magnetic_order": "none"}, "notes_on_the_results": {"notes": ["The second strongest line, at 597 cm⁻¹, is 82% as strong as the strongest, so a small error could make them change places.", "The Born charges, as means over directions and each element's atoms, are 1.39 for Cs, 1.16 for K, 3.78 for Te and −1.78 for O. A line's dipole needn't follow from the mean Born charges, since their principal values run from 3.19 to 4.58 for Te and from −2.58 to −1.25 for O."]}, "run_times": {"this_property": ["r²SCAN DFPT Γ-point phonons, permittivity and Born charges with their ground state (40 atoms, 3×3×3 k-mesh, further k-points of its own for the field's response): 3.1 min on 16 vCPUs (Intel Xeon)."]}}